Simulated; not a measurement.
{"fragment": "SiHCl3", "formula": "SiHCl3", "covered_by": "I*, 8 in the cell, or 5.9 a nm²", "face": "Mo₃Si(110)", "about": "Part of a network of reactions for the thermal atomic layer deposition of Mo3Si on itself. The slab was cut from the crystal at rev-vdW-DF2's lattice (a = 4.891 Å), and is 6.7 Å thick, with its lowest 44% of atoms held and Si outermost. In rev-vdW-DF2 it had the lowest surface energy of 15 endings of 5 low-index faces that aren't polar, each in its smallest cell, at chemical potentials midway between those of the film's equilibria with its two neighbouring solids. In rev-vdW-DF2's tests of this slab with Cl, CO and an adatom, a finer k-mesh than the energies' moved an energy of adsorption by up to 0.008 eV (0.5%), a wider cell (where the site was the same) by 0.005 eV (0.3%), and more held layers by 0.05 eV (3.1%), where the percentages are of those energies' mean size.", "method": "Plane-wave PAW DFT in our DFT code. rev-vdW-DF2 made the structures and vibrations, from starts that learned potentials proposed, and r²SCAN+rVV10, optB88-vdW and RPBE are single points on those structures. optB88-vdW is close kin to rev-vdW-DF2, so their agreement shows little. RPBE has no dispersion, so it binds large fragments too weakly, to the slab and to each other. A star marks what is adsorbed. Energies are electronic, with no zero-point energy unless they say so. PET-MAD ran with D3 dispersion. The slab is Mo48Si24, with its lowest 32 atoms held, in a cell of 1.35 nm² by 27.5 Å, with a dipole correction. Its k-mesh is 2×2 shifted for structures and 3×3 shifted for energies, which are extrapolated from a Gaussian smearing of 0.2 eV. Each energy had a search for lower electronic states. rev-vdW-DF2's also tested for a magnet, and the other methods have spin only where it found one. In a bond or a structure the slab's atoms are marked (s) and the layer's (l), and z is from the slab's highest atom under the layer alone. Atoms count as bonded within 1.22 times the sum of their covalent radii plus 0.1 Å, and hollows of different stacking aren't told apart. Wavenumbers are with the slab held still, so by the reduced mass the stretch of a bond to one of its atoms is too low, by up to about half where that atom is much the lighter. The layer is held still too, so the stretch of a heavy atom's bond to one of its light atoms can be several times too low. The layer's copies are spectators, and whatever the equation names is added to them. Every structure has that same count, which stay whole on the slab but are arranged anew, and its energy is taken against the layer alone, as its own search arranged it, which needn't be the lowest way. What is added can squeeze the spectators into the rest of a small cell, which can cost more than on a wide face at this coverage. Only a metal atom that is added, bare or in a complex, may bond to spectators, and not if one of its ligands is their like. Any other bond to one counts as another species, and so as another step. Whether such a layer would form, or last at a process's temperature, isn't tested here.", "the_layer_alone_in_rev-vdW-DF2": {"copies_by_their_bonds": {"I to 1 Mo and 1 Si": 8}}, "known_errors": ["Against 9 binding energies of H, O and small molecules on Ru, Rh and Ir, derived from measurements, the mean absolute error was 0.33 eV (29% of the mean size) in rev-vdW-DF2, 0.49 (43%) in r²SCAN+rVV10, 0.33 (29%) in optB88-vdW and 0.29 (25%) in RPBE. In rev-vdW-DF2, all of them were too strong. RPBE's error is mostly that of NH₃ and two alkanes, which it binds too weakly or not at all. In rev-vdW-DF2, 7 differences between them of over 0.2 eV (0.61 on average) were 25% off, and 100% had the right sign. So rev-vdW-DF2 missed our pass mark (0.2 eV and 25%, with differences under 50% off and 85% right in sign). Trends between faces are barely tested. No measured case had a halogen, a precursor or a large ligand, or was on Mo or a compound.", "That check is of clean faces. Among spectators only two values were checked, water's binding among O on Ru and CO's barrier to burning among O on Rh (with 0.44 of a layer, against the measured 0.5), and the mean absolute error was 0.18 eV (20% of the mean size) in rev-vdW-DF2, 0.33 (37%) in r²SCAN+rVV10, 0.18 (21%) in optB88-vdW and 0.27 (30%) in RPBE. These are too few for a pass.", "A lower arrangement may exist. A fragment that is no step's reactant has seldom had such a start.", "Of 161 random states and tops on covered faces, a search twice as long from another seed found one lower by over 0.1 eV for 29 (18%), by 1.12 eV at most, and only a higher one for 25. It found one for 1 of the 2 that had none.", "In 14 random cases with no spin in the narrower cells, VASP's r²SCAN+rVV10 gave the saddles' heights over their two ends within 0.008 eV of this program's on average (1.0% of their mean size), and 0.04 eV at worst."], "search": "The learned potential PET-MAD relaxed 56 starts, and then 48 changes to the lowest. The starts brought the free molecule down onto the layer or into a hole in it, or took its poses from the clean face, so a lower form may lie behind a barrier. Another learned potential relaxed the lowest again. DFT relaxed 5 of the proposed structures.", "reaction": "SiHCl3(g) → SiHCl3*", "its_energy_eV": {"covered": {"rev-vdW-DF2": -0.3, "r²SCAN+rVV10": -0.33, "optB88-vdW": -0.41, "RPBE": 0.16, "range": "0.57 eV, 190% of their mean size (0.11 eV without RPBE)", "signs": "differ, but only by RPBE's"}, "clean": {"rev-vdW-DF2": -0.49, "r²SCAN+rVV10": -0.52, "optB88-vdW": -0.56, "RPBE": 0.21}}, "rise_from_the_clean_face_eV": {"rev-vdW-DF2": 0.19, "r²SCAN+rVV10": 0.18, "optB88-vdW": 0.15, "RPBE": -0.05, "range": "0.24 eV, 168% of their mean size (0.04 eV without RPBE)", "signs": "differ, but only by RPBE's"}, "in_rev-vdW-DF2": {"bonded": "it lies clear of the slab", "bonded_on_the_clean_face": "H to 1 Mo", "bonds_to_the_slab_Å": "none, and the nearest contact is 5.35 Å", "own_bonds_Å": {"Cl1–Si2": 2.05, "Si2–H3": 1.48, "Si2–Cl4": 2.04, "Si2–Cl5": 2.05}, "bader_charge_e": -0.02, "bader_charges_e": {"Cl1": -0.74, "Si2": 2.81, "H3": -0.62, "Cl4": -0.74, "Cl5": -0.74}, "work_function_eV": {"the_layer_alone": 4.83, "with_it": 4.59}, "wavenumbers_cm-1": "12 15 25 36 37 40 165 165 238 469 565 566 767 770 2236", "to_the_nearest_spectators_Å": ["Cl5–I(l) 3.93", "Cl4–I(l) 3.94", "Cl4–I(l) 4.04"], "structure_Å": "Cl1 0.00 0.00 5.48; Si2 1.95 -0.11 6.08; H3 2.02 -0.01 7.55; Cl4 3.01 1.43 5.24; Cl5 2.76 -1.89 5.48; I(l) 0.70 -1.98 2.13; I(l) 0.77 2.38 2.14; I(l) 4.80 -0.46 2.14"}, "notes": ["SiHCl3* is bound differently on the clean face (H to 1 Mo), so the two faces' values are of unlike states."], "run_times": ["a search for a fragment's layers with the learned potential PET-MAD (84 atoms): 1,198 s on 16 vCPUs (AMD EPYC).", "anneals by molecular dynamics, and relaxations with a learned potential, and not DFT (80 atoms): 90 s on one shared H100.", "relaxations with a learned potential, and not DFT, 2 runs (80 to 85 atoms): 1 to 2 s each on one shared H100.", "rev-vdW-DF2 relaxation of a slab in our DFT code, 8 runs (80 to 85 atoms): 91 to 1,163 s each on 16 vCPUs (AMD EPYC, Intel Xeon).", "rev-vdW-DF2 single point on a slab in our DFT code, with a search for lower electronic states, 4 runs (80 to 85 atoms): 63 to 517 s each on 16 vCPUs (AMD EPYC, Intel Xeon).", "a search for a fragment's poses with the learned potential PET-MAD (77 atoms): 608 s on 16 vCPUs (AMD EPYC).", "a search for a fragment's poses among spectators with the learned potential PET-MAD (85 atoms): 361 s on 16 vCPUs (AMD EPYC).", "r²SCAN+rVV10 single point on a slab in our DFT code, with a search for lower electronic states, 2 runs (80 to 85 atoms): 249 to 296 s each on 16 vCPUs (AMD EPYC, Intel Xeon).", "optB88-vdW single point on a slab in our DFT code, with a search for lower electronic states, 2 runs (80 to 85 atoms): 54 to 64 s each on 16 vCPUs (AMD EPYC).", "RPBE single point on a slab in our DFT code, with a search for lower electronic states, 2 runs (80 to 85 atoms): 48 to 58 s each on 16 vCPUs (AMD EPYC).", "rev-vdW-DF2 force constants of an adsorbate by finite differences in our DFT code (85 atoms): 917 s on 16 vCPUs (Intel Xeon)."]}